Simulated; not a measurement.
{"material": "amorphous SiO₂/largely crystalline HfO₂ with an oxide layer of 50% W and 50% Zr", "family": "dipole layers between amorphous silica and largely crystalline hafnia", "design": {"dopant": "W", "codopant": "Zr", "share": 50}, "added_cations_1e14_per_cm2": {"W": 3.63, "Zr": 3.63}, "method": "Learned potentials made this structure. NEP89 quenched the two films, and PET-MAD relaxed them, and then, with every mass set to 25 u, melted the middle of the stack at 5000 K, held it at 3200 K for 4.5 ps, cooled it to 1400 K in 9 ps and then to 100 K, and relaxed it. r²SCAN at 500 eV (PAW, Γ point, dipole correction) then relaxed it for up to 12 steps, towards 0.12 eV/Å. Atoms tagged 0 stayed where the potentials put them, and those tagged 2 moved as one body. The undoped stacks' and crystalline oxides' values were calculated beforehand in the DFT code, with the same PAW files. A threshold shift is the vacuum step of a blank, which is the same stack with a layer of HfO₂, less this stack's.", "check_against_measurements": "This method missed its check: for six elements, differences between mean shifts were 0.32 V off, where 0.25 was allowed and predicting no change gives 0.44. That supports a large change's direction, and not its size. The other quantities are unchecked. No measured shift was compared for W. No measured shift was compared for Zr.", "limits": "There is no silicon channel, gate metal or fixed charge, and the layer was put at the interface by hand. The potentials have no explicit long-range electrostatics. PET-MAD's energies favour large dipoles more than r²SCAN's do, so it probably exaggerates differences between layers. The slab's free faces can set its gap. The melt's height is fixed by an assumed volume for each oxide, which the added thickness mostly repeats.", "note": "This is one small glass. Its step scatters from glass to glass by 0.6 to 1.2 V, depending on the layer, so only the mean of many is a prediction. A state's shares are as the DFT code divides it among the atoms, and another division would give other shares.", "zero_of_the_shifts": "The blank only adds HfO₂ to HfO₂, which should shift nothing, yet its vacuum step lies 0.26 ± 0.05 V from that of the stack with no layer, for an unknown cause. So the zero of these shifts is unsure by about that much, and those from the blank were mostly more negative than the measured ones. This layer's mean shift is negative from the blank and positive from the stack with no layer, so the calculation doesn't show which way it moves a threshold.", "threshold_shift_of_all_cells_V": {"mean": -0.053, "standard_error": 0.065, "cells": 128, "mean_from_the_stack_with_no_layer": 0.211}, "r2SCAN": {"vacuum_step_hafnia_less_silica_eV": -1.639, "slab_gap_eV": 3.607, "highest_filled_state_shares": {"O": 0.95, "Si": 0.0, "Hf": 0.04, "W": 0.0, "Zr": 0.0}, "lowest_empty_state_shares": {"O": 0.37, "Si": 0.01, "Hf": 0.03, "W": 0.53, "Zr": 0.07}, "threshold_shift_V": 0.274, "largest_force_left_eV_per_angstrom": 1.394, "dopants": {"W": {"effective_coordination_number": 4.08, "oxygen_bond_angstrom": 1.809, "share_of_its_oxygens_on_Si": 0.24, "share_of_its_oxygens_on_Hf": 0.24}, "Zr": {"effective_coordination_number": 4.85, "oxygen_bond_angstrom": 2.068, "share_of_its_oxygens_on_Si": 0.1, "share_of_its_oxygens_on_Hf": 0.62}}, "Si_O_Si_bridges": 44, "oxygens_on_one_Si": 8, "O_O_bonds": 0}, "structure_from_the_learned_potentials": {"cell_angstrom": [10.5, 10.5, 30.0], "elements": "O O O O O Si Si O Si Si Si Si O O O O O O Si O O O Si O Si Si O Si Si O O O O O O Si O O O O Si O O O O Si Si Si O O O Si Si Si O O O O O O O Si O O O Si O O Si Si O O Hf O O O Hf Hf O O O O Hf O O Hf O O Hf O Hf O O O Hf O O O O O Hf Hf O O O O O O O Hf O O O O O O O Hf Hf Hf Hf O O O O O Hf O O Hf Hf O O Hf Hf O O Hf Hf O Hf Hf O O W Zr O O O O W O O O O O O O Zr O O O Zr O O W Zr O O O W O", "tags": "0001110111010010110000111011001110100011000101001010110000100111100011111221121121211121112222111222211222222112111211222111222222121121121112211111111111111111111111111111", "positions_angstrom": [[0.65, 7.372, 8.621], [7.923, 1.244, 8.85], [8.606, 9.774, 5.837], [2.148, 3.086, 12.868], [0.062, 1.796, 13.765], [7.92, 6.768, 9.989], [7.054, 9.508, 6.28], [6.655, 7.095, 10.921], [8.0, 2.825, 9.202], [5.428, 6.374, 11.673], [3.577, 5.791, 7.212], [4.767, 0.429, 11.272], [9.646, 9.429, 8.145], [1.666, 3.479, 5.285], [9.019, 7.936, 10.134], [0.365, 2.667, 7.383], [6.593, 2.443, 17.34], [1.963, 5.128, 11.126], [6.63, 6.561, 7.015], [2.725, 1.775, 6.906], [2.504, 6.864, 6.613], [7.392, 6.573, 8.46], [1.474, 1.599, 12.954], [8.27, 0.03, 15.984], [7.552, 2.919, 13.873], [6.426, 0.661, 8.587], [5.649, 0.312, 9.93], [9.025, 4.136, 11.44], [10.016, 9.482, 6.576], [9.395, 3.806, 5.512], [9.201, 3.028, 10.265], [8.596, 5.447, 10.62], [3.253, 0.018, 10.814], [0.58, 0.2, 6.394], [5.996, 2.85, 14.265], [1.262, 1.297, 7.396], [8.175, 3.65, 7.825], [7.003, 2.709, 5.586], [6.594, 3.243, 9.948], [4.139, 6.464, 10.694], [0.353, 3.848, 6.236], [1.536, 0.612, 8.825], [5.041, 6.431, 7.304], [5.01, 1.993, 11.737], [3.737, 4.37, 6.466], [5.329, 8.764, 13.594], [5.783, 1.675, 5.895], [3.136, 2.977, 5.901], [7.89, 3.652, 12.483], [4.432, 2.27, 5.168], [5.295, 9.902, 12.414], [7.929, 3.869, 6.239], [3.253, 5.218, 10.169], [1.691, 0.148, 10.367], [6.676, 9.743, 7.852], [6.801, 7.912, 6.11], [5.627, 1.62, 7.53], [6.175, 0.134, 5.453], [5.205, 7.245, 13.007], [0.434, 5.36, 6.853], [0.163, 8.031, 6.16], [10.288, 8.537, 9.349], [0.788, 9.288, 10.385], [5.61, 4.76, 11.935], [4.131, 8.98, 14.619], [0.928, 6.899, 7.066], [2.892, 5.455, 8.643], [7.207, 5.324, 6.128], [5.368, 3.414, 11.007], [1.436, 4.485, 12.496], [4.031, 3.797, 10.18], [3.806, 6.647, 17.022], [10.36, 2.832, 19.33], [1.489, 0.231, 22.819], [10.233, 8.336, 24.829], [6.719, 6.644, 21.149], [2.668, 9.954, 15.464], [3.236, 1.648, 23.302], [10.422, 5.639, 16.251], [3.261, 4.071, 21.095], [6.737, 0.278, 24.774], [6.651, 4.1, 20.697], [10.234, 6.896, 23.306], [2.765, 9.203, 17.358], [5.156, 6.527, 19.103], [8.435, 5.253, 20.666], [4.984, 8.011, 23.015], [5.094, 9.117, 19.113], [1.348, 0.048, 20.654], [6.865, 1.388, 21.074], [4.985, 9.484, 24.404], [8.496, 5.482, 22.82], [3.235, 0.278, 24.775], [8.482, 8.008, 23.018], [3.156, 2.688, 19.669], [3.169, 1.324, 21.203], [1.46, 6.978, 19.215], [6.731, 8.337, 24.832], [4.985, 2.762, 23.012], [6.737, 5.527, 24.774], [4.986, 4.234, 24.403], [1.544, 5.437, 20.671], [10.196, 1.426, 21.109], [10.238, 5.527, 24.779], [3.236, 5.529, 24.777], [3.236, 8.338, 24.83], [8.496, 0.231, 22.82], [1.488, 5.481, 22.82], [10.238, 0.276, 24.777], [10.155, 7.926, 19.559], [6.542, 5.227, 17.036], [8.486, 2.76, 23.017], [3.288, 6.601, 21.124], [10.199, 9.289, 21.094], [0.343, 0.261, 15.913], [1.485, 8.009, 23.019], [6.72, 8.151, 17.291], [6.762, 7.982, 19.478], [3.234, 6.899, 23.304], [6.733, 6.898, 23.306], [1.486, 9.484, 24.405], [8.464, 9.232, 19.1], [4.924, 1.546, 19.355], [10.026, 2.926, 17.318], [4.99, 0.235, 22.819], [10.237, 3.087, 24.827], [8.486, 9.482, 24.404], [6.734, 3.088, 24.828], [1.488, 2.759, 23.015], [1.488, 4.233, 24.404], [8.494, 0.032, 20.755], [3.238, 3.087, 24.829], [6.73, 9.38, 20.96], [4.931, 5.314, 20.774], [6.735, 1.65, 23.304], [3.015, 9.412, 20.416], [10.246, 6.642, 21.168], [8.489, 4.233, 24.404], [4.888, 10.46, 20.642], [1.504, 1.528, 19.22], [6.844, 2.542, 19.331], [10.237, 1.646, 23.303], [4.987, 5.484, 22.818], [4.638, 4.094, 18.955], [7.792, 8.219, 15.908], [5.179, 2.318, 15.974], [8.657, 1.3, 19.048], [8.38, 3.605, 15.082], [6.75, 8.828, 14.446], [8.507, 6.676, 19.211], [9.463, 0.485, 14.525], [9.595, 9.556, 13.639], [0.542, 9.668, 18.809], [4.1, 3.988, 16.407], [1.723, 5.469, 13.784], [8.431, 3.974, 18.947], [9.875, 6.929, 13.778], [7.982, 6.546, 15.554], [9.655, 10.438, 17.555], [10.209, 4.204, 20.81], [10.352, 4.33, 12.315], [1.067, 1.186, 11.434], [8.818, 4.391, 16.79], [1.477, 8.083, 15.171], [8.014, 1.357, 13.722], [0.646, 6.56, 14.836], [3.298, 8.08, 18.742], [3.873, 0.929, 16.1], [9.43, 8.454, 16.79], [2.325, 0.519, 13.744], [4.844, 5.274, 17.47], [1.614, 4.044, 19.147]]}, "structure_after_r2SCAN": {"cell_angstrom": [10.5, 10.5, 30.0], "elements": "O O O O O Si Si O Si Si Si Si O O O O O O Si O O O Si O Si Si O Si Si O O O O O O Si O O O O Si O O O O Si Si Si O O O Si Si Si O O O O O O O Si O O O Si O O Si Si O O Hf O O O Hf Hf O O O O Hf O O Hf O O Hf O Hf O O O Hf O O O O O Hf Hf O O O O O O O Hf O O O O O O O Hf Hf Hf Hf O O O O O Hf O O Hf Hf O O Hf Hf O O Hf Hf O Hf Hf O O W Zr O O O O W O O O O O O O Zr O O O Zr O O W Zr O O O W O", "tags": "0001110111010010110000111011001110100011000101001010110000100111100011111221121121211121112222111222211222222112111211222111222222121121121112211111111111111111111111111111", "positions_angstrom": [[0.65, 7.372, 8.621], [7.923, 1.244, 8.85], [8.606, 9.774, 5.837], [1.812, 3.115, 13.037], [-0.443, 1.764, 13.385], [7.846, 6.833, 9.992], [7.054, 9.508, 6.28], [6.535, 7.194, 10.857], [7.964, 2.833, 9.199], [5.338, 6.434, 11.628], [3.577, 5.791, 7.212], [4.76, 0.46, 11.271], [9.646, 9.429, 8.145], [1.666, 3.479, 5.285], [8.994, 7.955, 10.138], [0.365, 2.667, 7.383], [6.009, 3.159, 17.279], [1.863, 5.039, 11.112], [6.63, 6.561, 7.015], [2.725, 1.775, 6.906], [2.504, 6.864, 6.613], [7.392, 6.573, 8.46], [1.118, 1.632, 12.899], [7.741, 0.241, 16.003], [7.2, 3.186, 13.898], [6.426, 0.661, 8.587], [5.657, 0.309, 9.941], [8.878, 4.202, 11.466], [10.016, 9.482, 6.576], [9.395, 3.806, 5.512], [9.111, 3.08, 10.314], [8.449, 5.499, 10.642], [3.24, 0.045, 10.834], [0.58, 0.2, 6.394], [5.65, 3.359, 14.283], [1.262, 1.297, 7.396], [8.175, 3.65, 7.825], [7.003, 2.709, 5.586], [6.528, 3.251, 9.886], [3.998, 6.478, 10.723], [0.353, 3.848, 6.236], [1.536, 0.612, 8.825], [5.041, 6.431, 7.304], [5.017, 2.025, 11.738], [3.737, 4.37, 6.466], [5.252, 8.784, 13.605], [5.783, 1.675, 5.895], [3.136, 2.977, 5.901], [7.72, 3.724, 12.48], [4.432, 2.27, 5.168], [5.233, 9.937, 12.445], [7.929, 3.869, 6.239], [3.169, 5.196, 10.181], [1.686, 0.152, 10.355], [6.676, 9.743, 7.852], [6.801, 7.912, 6.11], [5.627, 1.62, 7.53], [6.175, 0.134, 5.453], [5.107, 7.284, 12.978], [0.434, 5.36, 6.853], [0.163, 8.031, 6.16], [10.279, 8.535, 9.351], [0.783, 9.29, 10.394], [5.571, 4.825, 11.844], [4.047, 8.997, 14.642], [0.928, 6.899, 7.066], [2.892, 5.455, 8.643], [7.207, 5.324, 6.128], [5.332, 3.443, 10.969], [1.265, 4.553, 12.518], [3.956, 3.782, 10.195], [2.709, 7.137, 17.046], [9.684, 3.497, 19.487], [0.78, 0.987, 22.783], [9.525, 9.092, 24.793], [5.969, 7.394, 21.107], [2.599, 10.091, 15.351], [2.528, 2.403, 23.267], [10.346, 5.75, 16.229], [2.582, 4.846, 21.069], [6.029, 1.034, 24.738], [6.034, 4.886, 20.559], [9.526, 7.652, 23.27], [2.211, 9.82, 17.297], [4.401, 7.281, 18.978], [7.788, 6.033, 20.618], [4.276, 8.766, 22.98], [4.423, 9.879, 19.071], [0.672, 0.759, 20.634], [6.085, 2.138, 21.056], [4.277, 10.24, 24.368], [7.788, 6.238, 22.784], [2.527, 1.034, 24.74], [7.774, 8.764, 22.982], [2.493, 3.448, 19.677], [2.534, 2.074, 21.185], [0.758, 7.762, 19.2], [6.023, 9.092, 24.796], [4.277, 3.518, 22.976], [6.028, 6.283, 24.739], [4.277, 4.989, 24.367], [0.822, 6.219, 20.645], [9.515, 2.164, 21.107], [9.53, 6.283, 24.743], [2.527, 6.285, 24.741], [2.528, 9.094, 24.794], [7.788, 0.986, 22.784], [0.779, 6.237, 22.784], [9.529, 1.032, 24.741], [9.447, 8.723, 19.391], [5.47, 6.016, 16.606], [7.778, 3.515, 22.981], [2.6, 7.372, 21.061], [9.484, 10.032, 21.015], [-0.329, 0.884, 15.89], [0.776, 8.765, 22.983], [6.22, 8.649, 17.27], [6.054, 8.731, 19.442], [2.526, 7.654, 23.269], [6.025, 7.654, 23.27], [0.778, 10.239, 24.369], [7.707, 10.051, 19.042], [4.243, 2.289, 19.277], [9.427, 3.046, 17.416], [4.282, 0.991, 22.783], [9.529, 3.842, 24.791], [7.778, 10.238, 24.369], [6.026, 3.844, 24.792], [0.78, 3.515, 22.979], [0.78, 4.988, 24.368], [7.757, 0.744, 20.738], [2.53, 3.843, 24.793], [6.029, 10.111, 20.964], [4.254, 6.1, 20.706], [6.026, 2.405, 23.268], [2.322, 10.152, 20.375], [9.546, 7.393, 21.092], [7.781, 4.989, 24.368], [4.216, 11.218, 20.602], [0.867, 2.3, 19.293], [6.134, 3.291, 19.279], [9.529, 2.402, 23.267], [4.278, 6.239, 22.782], [4.0, 4.815, 18.952], [7.528, 8.54, 16.133], [4.616, 2.9, 15.907], [7.88, 2.106, 19.165], [8.1, 3.896, 15.053], [6.66, 8.784, 14.46], [7.788, 7.476, 19.239], [9.002, 0.643, 14.461], [9.167, 9.604, 13.779], [-0.178, 10.558, 18.785], [3.253, 4.381, 16.433], [1.604, 5.646, 13.716], [7.951, 4.763, 18.776], [9.616, 6.954, 13.835], [7.908, 6.797, 16.111], [8.963, 11.384, 17.55], [9.492, 4.928, 20.883], [10.178, 4.48, 12.356], [1.039, 1.262, 11.323], [8.572, 4.779, 16.696], [1.18, 8.312, 15.076], [7.503, 1.585, 13.842], [0.493, 6.702, 14.788], [2.644, 8.743, 18.789], [3.72, 1.207, 15.78], [9.035, 8.95, 17.133], [1.852, 0.524, 13.771], [3.917, 5.855, 17.339], [0.871, 4.797, 19.167]]}, "run_times": ["melt and quench of 2 cells with the learned potential PET-MAD, 64 runs (172 atoms): 2,809 to 6,011 s each on 4 vCPUs (AMD EPYC, Intel Xeon).", "r²SCAN relaxation, 128 runs (172 atoms): 131 to 934 s each on 16 vCPUs (AMD EPYC, Intel Xeon).", "HSE06 single point, 4 runs (172 atoms): 763 to 1,164 s each on 16 vCPUs (Intel Xeon)."]}